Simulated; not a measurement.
{"formula": "Ca2LaNbO6", "space_group": "R3", "property": "point defect", "of": {"defect": "F on O's site", "site": ["O", "9b", 0.066, 0.6712, 0.2839]}, "method": {"name": "HSE06 supercell at one k-point, with the atoms held where r²SCAN left them after a search in PBEsol, and corrected for its size", "program": "VASP 6.6.1, with our DFT code for the band gap and the permittivities, and pydefect 0.10.1 for the correction"}, "notes": ["Only the nearest neighbours are listed, so longer bonds may be left out.", "In such a compound of Nb, HSE06's gap may be too wide as well as too narrow, and the levels' depths err with it.", "The remaining notes are on the crystal's structure and ground state.", "The crystal lies 60 meV per atom above another structure of this formula, one built by analogy with a form of Ca₂NdNbO₆, in space group Pc.", "In a wide-gap oxide of Ti, V, Nb, Ta, Mo or W, the gap in r²SCAN is typically 0 to 15% below the measured edge of absorption, by our tests."], "caution": "Some of these results are doubtful; see the notes after them.", "structure": {"cell": {"a": 5.771, "c": 14.967}, "sites": [["Ca", "3a", 0, 0, 0], ["Ca", "3a", 0, 0, 0.4956], ["La", "3a", 0, 0, 0.2241], ["Nb", "3a", 0, 0, 0.71], ["O", "9b", 0.0163, 0.3926, 0.4383], ["O", "9b", 0.066, 0.6712, 0.2839]], "relaxed_in": "r²SCAN", "starting_structure": "a calculated one from the Alexandria database"}, "values": {"host_band_gap_eV": 5.32, "stable_charges": [1, 0], "further_charges_may_be_stable": true, "transition_levels": [{"charges": "+1/0", "above_valence_band_eV": 4.51, "below_conduction_band_eV": 0.81}]}, "ground_state": {"method": "r²SCAN", "program": "our DFT code", "energy_above_hull_meV_per_atom": 60, "magnetic_order": "none"}, "notes_on_the_results": {"notes": ["Charges from +1 to −1 were calculated, in a supercell of 60 atoms whose images lie 10.1 Å apart. There, at one mean-value k-point, away from Γ, VASP relaxed eleven defect structures with PBEsol, and then, with r²SCAN, the best at each charge that the defect held. A relaxation stops, often at its first step in the second functional, once it is predicted to gain under 4 meV more in the first or 8 meV in the second, and that gain is counted. One that runs out of steps may have up to 50 meV left. The size correction (after Kumagai and Oba) uses a static permittivity of 21. Of two sites it is on the one that is lowest at a charge of +1, by 0.28 eV in PBEsol. Its other charges were started only there, and on another site its levels may differ.", "VASP then ran HSE06 on two of the defect's structures and on the perfect cell, with the atoms held. Those are the states that were stable in r²SCAN or might become so, and the hybrid hasn't tested any other charge. The valence-band top is the perfect cell's highest level, moved by r²SCAN's step from its k-point to the true top, and the gap of 5.3 eV is HSE06's by our DFT code.", "As the Fermi level rises through the gap, the defect's charge goes from +1 to 0. (+1/0) lies 4.51 eV above the valence-band top and 0.81 eV below the conduction-band bottom. No negative state was found to be stable in the gap (but no starting structure put a second electron into the first one's distortion).", "Counting from the valence-band top, the study from r²SCAN's energies, in the same gap, has (+1/0) at 4.27 eV. That study's energy at a charge of 0 isn't plain r²SCAN's, whose self-interaction tends to spread a carrier. The trapped electron's energy is taken from its orbital, as calculated in the same structure without that carrier.", "At a charge of +1, it has 2 Ca at 2.28 to 2.47 Å, 1 Nb at 2.38 Å, 1 La at 2.40 Å and 3 O at 2.71 to 2.76 Å, where O had 1 Nb at 2.09 Å, 2 Ca at 2.27 to 2.39 Å, 1 La at 2.30 Å and 3 O at 2.69 to 2.75 Å. At a charge of 0, with one unpaired electron and 89% of the atoms' spin on one Nb, it has 2 Ca at 2.27 to 2.42 Å, 1 La at 2.39 Å, 1 Nb at 2.42 Å and 2 O at 2.73 Å, where O had 1 Nb at 2.09 Å, 2 Ca at 2.27 to 2.39 Å, 1 La at 2.30 Å and 2 O at 2.69 Å.", "With self-interaction taken out, the study in r²SCAN traps an electron 1.06 eV from the conduction-band bottom, at a charge of 0. Methods can differ by half an eV or more on such a carrier, even on one structure.", "At a charge of −1 the extra electrons spread widely from each of the search's usual starting structures that settled in PBEsol, whose conduction band lies too low. A DX centre isn't ruled out."], "on_the_method": {"known_error": "Twenty donors' levels were 0.13 eV from measured ones on average, but the eight deeper than 0.1 eV were 0.3 off and the worst 1.2."}}, "run_times": {"this_property": ["Our DFT code, r²SCAN single point (10 atoms, 4×4×4 k-mesh): 8 s on 4 vCPUs (AMD EPYC).", "Our DFT code, HSE06 single point with band energies (10 atoms, 50 k-points, bands at 6 k-points): 46 s on 16 vCPUs (AMD EPYC).", "Our DFT code, r²SCAN single point with band energies (10 atoms, 5×5×5 k-mesh, bands at 4 k-points): 9 s on 4 vCPUs (AMD EPYC).", "Our DFT code, r²SCAN DFPT Γ-point phonons, permittivity and Born charges with their ground state (10 atoms, 4×4×4 k-mesh, further k-points of its own for the field's response): 19 s on 16 vCPUs (AMD EPYC).", "pydefect, finite-size charge corrections, 14 runs: 2 to 3 s each on 4 vCPUs, summing to 30 s.", "Its runs, timed or not, include those on the perfect crystal, and the semilocal search for the defect's structures."]}}